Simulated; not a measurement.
{"formula": "Sr8PN2", "space_group": "C2/m", "property": "orbital make-up of the electronic states", "method": {"name": "r²SCAN+rVV10, with Löwdin's projections of the states", "program": "our DFT code", "known_error": "In our tests on 61 crystals, our DFT code and VASP agreed within 0.05 eV on a centre and 1 point on a share nine times in ten, but another choice of orbitals often changes a share by 10 to 60% of itself, and typically moves a centre by 0.1 eV, or by 0.3 for an early metal's d and 0.7 for a metal's p."}, "notes": ["Our DFT code projects the states on free atoms' orbitals, made orthogonal by Löwdin's method, and our own script averages over energy, so counts and shares are approximate.", "The remaining notes are on the crystal's structure and ground state.", "r²SCAN+rVV10 can give a metal moments that are too large, or that the real one lacks, and can choose the wrong order."], "caution": "The crystal's structure or ground state is in some doubt; see the notes after the results.", "structure": {"cell": {"a": 13.416, "b": 10.225, "c": 6.783, "beta": 90.78}, "sites": [["Sr", "4i", 0.185, 0, 0.2579], ["Sr", "4i", 0.3709, 0, 0.7191], ["Sr", "8j", 0.1159, 0.181, 0.7451], ["P", "2a", 0, 0, 0], ["N", "4i", 0.2042, 0, 0.6064]], "relaxed_in": "r²SCAN+rVV10", "starting_structure": "a calculated one from the Alexandria database"}, "values": {"filled_shells": null, "shares_at_the_fermi_level_percent": null}, "ground_state": {"method": "r²SCAN+rVV10", "program": "our DFT code", "energy_above_hull_meV_per_atom": 130, "magnetic_order": "ferromagnetic", "kind_of_order_is_decided_in_this_method": false}, "notes_on_the_results": {"notes": ["A run for this analysis departs from the ground state's: a moment differs by 0.86 μB. So one of the two isn't converged, or they are in different states. For that reason its figures, which follow, don't count as the crystal's values. Filled states per atom, of the shells that this analysis covers, with their centre, and in brackets their mean energies around the 10% and the 90% mark: P 3p, 4.9 electrons at −1.98 eV (−2.59 to −1.04); N 2p, 4.8 electrons at −1.86 eV (−2.37 to −1.21). Energies are from the Fermi level, and states are counted down to −12 eV. A shell may have gaps between its marks, and a little weight in a distant band can pull either one far out.", "A run for this analysis departs from the ground state's: a moment differs by 0.86 μB. So one of the two isn't converged, or they are in different states. For that reason its figures, which follow, don't count as the crystal's values. States at the Fermi level, per eV and per atom of each element: Sr 4d 0.165, P 3p 0.106 and N 2p 0.052. So the states there are 56% Sr 4d, 4% P 3p, 4% N 2p and 35% in other orbitals. The d shell of Sr is wide enough to take in part of its neighbours' states, so its share can be too high. All the states, of both spins, per eV and atom: 0.214 at the Fermi level. Below it they average 0.593 over 0.3 eV and 0.475 over 1.5 eV, and above it 0.647 and 0.752. Averaged over about 0.1 eV, the curve that gives those means has 0.629 at its own Fermi level, so the figures at the Fermi level depend much on how the states are smeared and sampled. Within 1.5 eV of the Fermi level, and averaged over about 0.1 eV, that density is highest (1.19) at +1.35 eV. It is lowest (0.35) at −1.10 eV.", "The remaining notes are on the crystal's structure and ground state.", "The magnetic order is undecided, since no order with opposed spins was tried."]}, "run_times": {"this_property": ["Our DFT code, r²SCAN+rVV10 single point with density of states, 2 runs (11 atoms, 150 k-points, 640-point k-mesh for the density of states, spin-polarised): 3.0 to 4.0 min each on 16 vCPUs (AMD EPYC).", "Our DFT code, r²SCAN+rVV10 single point with density of states, 2 runs (11 atoms, 392 k-points, 640-point k-mesh for the density of states, spin-polarised): 3.1 to 5.2 min each on 32 vCPUs (AMD EPYC).", "Together these used 6.3 vCPU-hours.", "Of these, the runs added for the analysis of the shells (methods run: r²SCAN+rVV10) used 3.6 vCPU-hours.", "Of these, the runs added for the analysis of the Fermi level (methods run: r²SCAN+rVV10) used 2.7 vCPU-hours.", "A calculation may also rest on runs that weren't added for it."]}}